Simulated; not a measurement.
{"formula": "NdCrTeO6", "space_group": "P-31c", "property": "orbital make-up of the electronic states", "method": {"name": "r²SCAN+U (U = 1 eV on Cr), with Löwdin's projections of the states", "program": "our DFT code", "known_error": "In our tests on eleven compounds of Cr to Ni, VASP's U, which acts on other orbitals than our DFT code's, gave the d states 1 to 9 points more of the valence edge, in one made the lowest empty state another band's, and moved the d states' centre up by up to 0.4 eV and the anion's p down by up to 0.6 in the five where those were compared, while another choice of orbitals often changes a share by 10 to 60% of itself."}, "notes": ["Our DFT code projects the states on free atoms' orbitals, made orthogonal by Löwdin's method, and our own script averages over energy, so counts and shares are approximate.", "A shell's centre is the mean energy of the middle 80% of its filled states, over all its element's atoms, and its marks are the means around their 10% and 90% points. Its count includes its share of the bonds, so a formally empty shell has one too.", "What a shell has below the lowest energy that is counted, as in the 2s bands of N, O and F, is left out, so its count can be short.", "Energies are from the valence-band top, and states are counted down to −12 eV, or −17 for Te 5s. A shell may have gaps between its marks, so its centre is a mean and needn't be a level. Weight in a distant band can pull a mark far out, and the centre too.", "The U lowers the filled states of the shell that it acts on and raises the empty ones, so these figures depend on its size.", "The shares of the highest filled and the lowest empty state are means over any states that are degenerate with them. Those within 0.3 eV can differ, since a flatter band nearby can outweigh that state.", "The rest of the states lies in shells that aren't named, such as most elements' outer s, or in no orbital, as between the atoms. Most metals' empty p shells aren't projected on, so their neighbours' counts and shares take in part of that weight.", "The d shell of Nd is wide enough to take in part of the neighbours' states, so its weight in the filled states can be too high.", "These states are calculated without spin–orbit coupling, which would split Te 5p.", "The remaining notes are on the crystal's structure and ground state.", "Nd is calculated as trivalent, with its 4f electrons held in the core, so their moment and levels are left out. Its PAW file is pslibrary's, regenerated with an added f projector that was set by agreement with VASP.", "In our tests on oxides, the gap in r²SCAN with a U missed measured ones by 0.5 eV on average, and was about as often too wide as too narrow.", "The ground state's values with spin–orbit coupling are our DFT code's without it, plus the changes that VASP finds in r²SCAN+U, since our DFT code can't add it with our PAW files that hold 4f electrons in the core.", "r²SCAN+U can choose the wrong magnetic order, or give one to a crystal that really has none."], "structure": {"cell": {"a": 5.159, "c": 10.19}, "sites": [["Nd", "2b", 0, 0, 0], ["Cr", "2c", "1/3", "2/3", 0.25], ["Te", "2d", "2/3", "1/3", 0.25], ["O", "12i", 0.009, 0.373, 0.6443]], "relaxed_in": "r²SCAN+U (U = 1 eV on Cr)", "starting_structure": "a calculated one from the Materials Project"}, "values": {"filled_shells": {"Nd 5d": {"electrons_per_atom": 1.0, "centre_eV": -3.73, "lower_mark_eV": -6.4, "upper_mark_eV": -1.7}, "Cr 3d": {"electrons_per_atom": 4.1, "centre_eV": -1.9, "lower_mark_eV": -5.0, "upper_mark_eV": -0.1}, "Te 5s": {"electrons_per_atom": 0.7, "centre_eV": -9.85, "lower_mark_eV": -10.0, "upper_mark_eV": -7.7}, "Te 5p": {"electrons_per_atom": 1.2, "centre_eV": -6.06, "lower_mark_eV": -6.4, "upper_mark_eV": -4.5}, "O 2p": {"electrons_per_atom": 5.0, "centre_eV": -3.17, "lower_mark_eV": -6.0, "upper_mark_eV": -1.5}}, "shares_within_0.3_eV_of_the_valence_band_top_percent": {"Cr 3d": 60, "O 2p": 35, "Nd 5d": 1, "Te 5p": 1, "Te 5s": 1, "the rest": 3}, "shares_within_0.3_eV_of_the_conduction_band_bottom_percent": {"O 2p": 31, "Te 5s": 26, "Cr 3d": 18, "Nd 5d": 15, "the rest": 9}, "shares_of_the_highest_filled_state_percent": {"Cr 3d": 56, "O 2p": 41, "Nd 5d": 1, "the rest": 2}, "shares_of_the_lowest_empty_state_percent": {"O 2p": 30, "Te 5s": 22, "Cr 3d": 12, "the rest": 36}}, "ground_state": {"method": "r²SCAN+U", "program": "our DFT code", "energy_above_hull_meV_per_atom": 0, "magnetic_order_without_4f_moments": "antiferromagnetic"}, "run_times": {"this_property": ["Our DFT code, r²SCAN+U single point with density of states (36 atoms, 45 k-points, 462-point k-mesh for the density of states, spin-polarised): 11 min on 16 vCPUs (Intel Xeon)."]}}